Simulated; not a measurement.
{"formula": "V6CoGa", "space_group": "Pm-3", "property": "surface energy and work function", "of": {"face": "(1 1 1)", "termination": "half a plane of Ga, with 3 V at 0.66 Å beneath it as cut"}, "method": {"name": "r²SCAN on a slab", "program": "dft", "known_error": "In our r²SCAN tests, work functions were 0.2 eV too low on average and up to 0.7 (37 faces of 16 crystals), and five elements' mean surface energies within 21% of measurement; compounds' are untested."}, "notes": ["The slab has no spin, so any moment that Co would take up at the face is left out.", "The surface stress is rough: in our test on one face of a metal, it went from 0.8 to 1.9 N/m with the mesh and the thickness.", "The cut leaves half of one plane on each side, and a face that ends in a whole plane can have very different values.", "The cut breaks 39.5 V–V (2.27 to 2.87 Å), 15.8 V–Co (2.60 Å) and 15.8 V–Ga (2.63 Å) bonds per nm², for the two new faces together.", "The slab is bare and stoichiometric. A learned potential (PET-OMat) chose its cut and starting positions, from which r²SCAN relaxed it. A reconstruction may have been missed, and no other thickness was tried.", "The remaining notes are on the crystal's structure and ground state.", "r²SCAN puts the magnetic metals Cr, Fe and Co too low in energy beside many of their compounds, so one that has been made can seem unstable, most of all where that element is among its competing phases."], "structure": {"cell": {"a": 4.681}, "sites": [["V", "6f", 0.2428, 0, 0.5], ["Co", "1a", 0, 0, 0], ["Ga", "1b", 0.5, 0.5, 0.5]], "relaxed_in": "r²SCAN", "starting_structure": "a calculated one from the Open Quantum Materials Database", "slab": {"atoms": 64, "thickness_A": 10.8, "surface_cell": {"a": 6.62, "b": 11.47, "gamma": 90.0}}}, "values": {"surface_energy_J_per_m2": 2.72, "work_function_eV": 3.87, "tensile_surface_stress_averaged_over_directions_N_per_m": 2.2, "outer_atoms_move_out_from_slab_middle_A": {"Ga": 0.02}}, "ground_state": {"method": "r²SCAN", "program": "dft", "energy_above_hull_meV_per_atom": 37, "magnetic_order": "none"}, "notes_on_the_results": {"notes": ["Another cut of this face gives 2.75 J/m², as the mean of its two sides."]}, "run_times": {"this_property": ["The learned potential PET-OMat, first guess at the structure, which DFT may not use (8 atoms): 9 s on 4 vCPUs (AMD EPYC).", "The learned potential PET-OMat, screening and relaxations of candidate slabs, 3 runs (at most 112 atoms): from 52 s (1 face) to 4.2 min (9 faces) on 16 vCPUs (AMD EPYC), summing to 5.9 min.", "r²SCAN relaxation in a fixed cell, 7 runs (cell with vacuum): from 27 s (32 atoms, 36 k-points, 6 steps) to 6.2 min (64 atoms, 24 k-points, 6 steps) on 16 vCPUs, summing to 15 min.", "r²SCAN single point, 10 runs: from 20 s (16 atoms, 1,008 k-points) to 3.7 min (64 atoms, 60 k-points, cell with vacuum) on 16 vCPUs, summing to 13 min.", "r²SCAN single point, 3 runs (8 atoms): from 72 s (2,016 k-points) to 2.8 min (1,944 k-points) on 4 vCPUs (Intel Xeon), summing to 5.8 min.", "Together these used 9.6 vCPU-hours.", "These runs were for 7 cuts of its faces together."]}}